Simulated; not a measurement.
{"material": "amorphous SiO₂/largely crystalline HfO₂ with an oxide layer of 50% Dy and 50% Y", "family": "dipole layers between amorphous silica and largely crystalline hafnia", "design": {"dopant": "Dy", "codopant": "Y", "share": 50}, "added_cations_1e14_per_cm2": {"Dy": 3.63, "Y": 3.63}, "method": "Learned potentials made this structure. NEP89 quenched the two films, and PET-MAD relaxed them, and then, with every mass set to 25 u, melted the middle of the stack at 5000 K, held it at 3200 K for 4.5 ps, cooled it to 1400 K in 9 ps and then to 100 K, and relaxed it. r²SCAN in our DFT code at 500 eV (PAW, Γ point, dipole correction) then relaxed it for up to 12 steps, towards 0.12 eV/Å. Atoms tagged 0 stayed where the potentials put them, and those tagged 2 moved as one body. The undoped stacks' and crystalline oxides' values were calculated beforehand in our DFT code, with the same PAW files. A threshold shift is the vacuum step of a blank, which is the same stack with a layer of HfO₂, less this stack's. The learned potential is poor for open 4f shells, so it melted Y in place of Dy, and only the DFT relaxation tells the two apart. There Dy is trivalent, with its 4f electrons held in the core, so their levels are left out of the gap.", "check_against_measurements": "This method missed its check: for six elements, differences between mean shifts were 0.32 V off, where 0.25 was allowed and predicting no change gives 0.44. That supports a large change's direction, and not its size. The other quantities are unchecked. Measured with Dy alone, in other stacks: about −0.25 V from a 1 nm cap, of which an unknown share reached the interface (Van Elshocht et al., Journal of Vacuum Science and Technology B 27, 209, 2009). Measured with Y alone, in other stacks: −0.14 V for 0.1 nm of its oxide, and −0.22 V for 0.7 nm (Zheng et al., IEEE Transactions on Electron Devices, 2022).", "limits": "There is no silicon channel, gate metal or fixed charge, and the layer was put at the interface by hand. The potentials have no explicit long-range electrostatics. PET-MAD's energies favour large dipoles more than r²SCAN's do, so it probably exaggerates differences between layers. The slab's free faces can set its gap. The melt's height is fixed by an assumed volume for each oxide, which the added thickness mostly repeats.", "note": "This is one small glass. Its step scatters from glass to glass by 0.6 to 1.2 V, depending on the layer, so only the mean of many is a prediction. A state's shares are as our DFT code divides it among the atoms, and another division would give other shares.", "caution": "Some of these results are doubtful; see the notes after them.", "zero_of_the_shifts": "The blank only adds HfO₂ to HfO₂, which should shift nothing, yet its vacuum step lies 0.26 ± 0.05 V from that of the stack with no layer, for an unknown cause. So the zero of these shifts is unsure by about that much, and those from the blank were mostly more negative than the measured ones.", "threshold_shift_of_all_cells_V": {"mean": -0.301, "standard_error": 0.07, "cells": 128, "mean_from_the_stack_with_no_layer": -0.036}, "r2SCAN": {"vacuum_step_hafnia_less_silica_eV": -0.201, "slab_gap_eV": 4.002, "highest_filled_state_shares": {"Si": 0.01, "O": 0.95, "Hf": 0.02, "Y": 0.02, "Dy": 0.0}, "lowest_empty_state_shares": {"Si": 0.23, "O": 0.66, "Hf": 0.0, "Y": 0.01, "Dy": 0.09}, "threshold_shift_V": -1.583, "largest_force_left_eV_per_angstrom": 0.063, "dopants": {"Dy": {"effective_coordination_number": 5.59, "oxygen_bond_angstrom": 2.28, "share_of_its_oxygens_on_Si": 0.61, "share_of_its_oxygens_on_Hf": 0.43}, "Y": {"effective_coordination_number": 5.38, "oxygen_bond_angstrom": 2.274, "share_of_its_oxygens_on_Si": 0.6, "share_of_its_oxygens_on_Hf": 0.45}}, "Si_O_Si_bridges": 38, "oxygens_on_one_Si": 20, "O_O_bonds": 0}, "structure_from_the_learned_potentials": {"cell_angstrom": [10.5, 10.5, 29.0], "elements": "Si Si Si O O Si O Si O O O O O Si O Si O Si O O O Si O O Si O O O O O Si Si Si O Si Si O Si O O O O Si O Si O O O O O Si Si O O O Si Si O O O Si O O Si O O O O O O O O O O Hf O Hf Hf Hf O O Hf O O O O O O Hf Hf O Hf Hf O O Hf Hf O O Hf Hf Hf O O O Hf O Hf O Hf Hf O O O O O Hf O O Hf O O O O O O O O O O Hf O O O O O Hf O O Hf O O O Hf Y O O O O O Y Y Dy Dy Y O O O Dy Dy O O O O", "tags": "01111111100001010101110111110010001100111110011111000000000100001001011121112222112112211221212212122121211122121112112211112121121122212122222111111111111111111111", "positions_angstrom": [[6.223, 4.49, 6.531], [6.395, 4.575, 9.603], [8.351, 2.406, 10.575], [2.269, 1.498, 11.817], [8.806, 9.712, 13.214], [1.187, 5.696, 10.941], [0.864, 4.956, 9.5], [10.407, 9.84, 13.048], [0.394, 4.905, 12.101], [4.187, 0.811, 5.881], [7.568, 8.087, 5.982], [6.368, 3.982, 8.059], [7.666, 4.291, 5.783], [3.521, 7.095, 16.343], [9.73, 7.758, 7.464], [2.956, 2.846, 16.018], [4.166, 2.169, 8.075], [8.16, 3.054, 13.458], [9.373, 4.705, 7.718], [8.813, 2.276, 12.13], [3.884, 10.152, 12.964], [3.284, 0.277, 11.56], [4.89, 8.663, 6.336], [0.358, 0.739, 13.737], [7.824, 8.828, 14.164], [4.946, 4.669, 10.329], [6.685, 9.044, 10.517], [6.966, 2.377, 14.263], [3.679, 10.112, 8.174], [10.27, 10.38, 7.191], [7.234, 10.202, 9.433], [9.988, 9.17, 8.205], [6.169, 7.696, 6.791], [6.127, 0.39, 8.356], [6.312, 7.524, 9.977], [4.366, 5.74, 11.408], [9.416, 6.224, 5.434], [9.2, 7.764, 5.929], [9.698, 2.981, 9.886], [2.78, 5.64, 11.227], [3.699, 8.02, 14.995], [0.179, 9.713, 11.432], [1.2, 8.854, 10.464], [8.571, 9.499, 8.882], [10.389, 3.931, 8.73], [7.064, 6.055, 9.944], [7.271, 7.513, 13.342], [7.822, 0.956, 10.235], [0.873, 7.293, 10.797], [7.535, 4.473, 13.032], [9.216, 4.729, 6.088], [3.746, 9.859, 6.554], [6.428, 7.874, 8.415], [5.076, 3.48, 5.926], [2.205, 9.547, 6.014], [0.645, 10.102, 5.858], [0.906, 2.618, 6.188], [0.977, 9.071, 8.825], [0.717, 1.18, 5.386], [4.958, 7.245, 10.887], [3.995, 2.358, 6.455], [5.842, 6.102, 6.493], [2.51, 2.918, 6.063], [4.596, 0.791, 8.837], [4.427, 0.773, 10.446], [0.59, 2.769, 7.808], [10.373, 3.712, 5.512], [2.655, 9.414, 10.845], [10.183, 8.895, 5.163], [6.458, 9.613, 14.504], [3.547, 3.012, 17.525], [4.792, 5.768, 12.96], [9.887, 4.783, 22.015], [6.691, 8.907, 18.511], [7.991, 4.673, 17.472], [0.948, 3.461, 18.988], [1.138, 0.648, 22.308], [6.386, 8.556, 23.405], [2.882, 3.31, 23.407], [6.386, 10.03, 22.016], [4.445, 10.375, 16.413], [9.925, 2.405, 19.648], [6.386, 2.058, 21.822], [0.967, 0.952, 20.19], [1.378, 8.426, 19.488], [4.634, 2.013, 23.78], [1.136, 2.018, 23.78], [4.781, 0.823, 20.145], [6.394, 2.186, 19.706], [9.886, 3.312, 23.407], [2.888, 10.033, 22.022], [10.018, 7.209, 19.684], [6.383, 3.308, 23.407], [1.896, 6.872, 16.498], [1.136, 7.266, 23.781], [9.889, 8.561, 23.409], [4.691, 9.931, 18.478], [2.887, 2.06, 21.822], [2.797, 5.454, 18.366], [4.636, 0.646, 22.307], [4.634, 5.895, 22.3], [8.139, 10.331, 18.233], [6.389, 7.306, 21.818], [4.674, 6.007, 20.11], [8.132, 2.013, 23.778], [0.97, 10.102, 18.56], [2.827, 0.265, 18.472], [4.732, 4.732, 18.151], [8.137, 7.263, 23.774], [1.136, 5.9, 22.304], [6.276, 7.313, 19.705], [1.132, 4.46, 23.834], [8.109, 3.377, 19.292], [6.277, 0.913, 18.105], [10.407, 5.935, 15.478], [4.635, 4.454, 23.828], [0.912, 4.95, 17.266], [1.128, 6.095, 20.251], [9.892, 2.062, 21.824], [2.887, 8.559, 23.407], [8.796, 8.154, 15.296], [6.261, 3.574, 17.111], [4.526, 8.542, 19.974], [4.869, 3.437, 19.693], [8.134, 4.456, 23.83], [9.783, 6.032, 18.071], [9.889, 10.033, 22.02], [8.148, 6.575, 20.226], [0.993, 9.596, 16.545], [6.385, 4.78, 22.015], [2.946, 7.116, 19.632], [8.131, 0.84, 20.084], [4.638, 7.261, 23.774], [2.885, 7.31, 21.82], [9.897, 7.312, 21.821], [1.94, 1.571, 15.854], [8.135, 5.895, 22.303], [9.553, 8.948, 18.663], [2.883, 4.782, 22.019], [8.136, 0.645, 22.307], [4.638, 9.703, 23.832], [8.135, 9.705, 23.833], [1.138, 9.708, 23.837], [0.269, 7.881, 15.681], [5.711, 4.447, 14.704], [9.586, 3.208, 14.239], [9.986, 1.053, 18.126], [1.904, 4.058, 15.76], [7.566, 5.302, 15.618], [7.188, 3.459, 10.414], [2.774, 10.192, 15.095], [10.106, 1.71, 15.918], [5.103, 8.21, 13.307], [2.886, 2.244, 19.551], [8.839, 5.9, 14.025], [4.251, 2.719, 15.032], [0.725, 8.657, 13.878], [8.242, 0.497, 16.329], [0.629, 2.686, 12.554], [6.119, 1.112, 15.826], [9.712, 3.615, 17.001], [4.438, 5.74, 16.18], [3.891, 7.904, 17.724], [6.474, 5.893, 18.275]]}, "structure_after_r2SCAN": {"cell_angstrom": [10.5, 10.5, 29.0], "elements": "Si Si Si O O Si O Si O O O O O Si O Si O Si O O O Si O O Si O O O O O Si Si Si O Si Si O Si O O O O Si O Si O O O O O Si Si O O O Si Si O O O Si O O Si O O O O O O O O O O Hf O Hf Hf Hf O O Hf O O O O O O Hf Hf O Hf Hf O O Hf Hf O O Hf Hf Hf O O O Hf O Hf O Hf Hf O O O O O Hf O O Hf O O O O O O O O O O Hf O O O O O Hf O O Hf O O O Hf Y O O O O O Y Y Dy Dy Y O O O Dy Dy O O O O", "tags": "01111111100001010101110111110010001100111110011111000000000100001001011121112222112112211221212212122121211122121112112211112121121122212122222111111111111111111111", "positions_angstrom": [[6.223, 4.49, 6.531], [6.385, 4.568, 9.604], [8.342, 2.394, 10.551], [2.27, 1.56, 11.608], [8.835, 9.865, 13.156], [1.185, 5.734, 10.901], [0.875, 4.963, 9.469], [10.446, 9.89, 13.056], [0.327, 4.991, 12.033], [4.187, 0.811, 5.881], [7.568, 8.087, 5.982], [6.368, 3.982, 8.059], [7.666, 4.291, 5.783], [3.629, 7.242, 16.117], [9.73, 7.758, 7.464], [3.132, 3.02, 15.769], [4.166, 2.169, 8.075], [8.288, 3.237, 13.324], [9.373, 4.705, 7.718], [8.866, 2.296, 12.075], [3.906, 10.272, 12.879], [3.291, 0.335, 11.484], [4.89, 8.663, 6.336], [0.465, 0.83, 13.623], [7.857, 8.958, 14.082], [4.921, 4.672, 10.281], [6.677, 9.032, 10.516], [7.046, 2.624, 14.085], [3.679, 10.112, 8.174], [10.27, 10.38, 7.191], [7.228, 10.195, 9.435], [9.988, 9.17, 8.205], [6.169, 7.696, 6.791], [6.127, 0.39, 8.356], [6.3, 7.518, 9.961], [4.347, 5.773, 11.336], [9.416, 6.224, 5.434], [9.2, 7.764, 5.929], [9.684, 2.986, 9.858], [2.764, 5.608, 11.214], [3.811, 8.15, 14.772], [0.221, 9.737, 11.426], [1.226, 8.891, 10.459], [8.571, 9.499, 8.882], [10.389, 3.931, 8.73], [7.054, 6.05, 9.942], [7.353, 7.651, 13.212], [7.824, 0.938, 10.242], [0.91, 7.324, 10.762], [7.755, 4.643, 12.779], [9.216, 4.729, 6.088], [3.746, 9.859, 6.554], [6.428, 7.874, 8.415], [5.076, 3.48, 5.926], [2.205, 9.547, 6.014], [0.645, 10.102, 5.858], [0.906, 2.618, 6.188], [0.977, 9.071, 8.825], [0.717, 1.18, 5.386], [4.882, 7.266, 10.743], [3.995, 2.358, 6.455], [5.842, 6.102, 6.493], [2.51, 2.918, 6.063], [4.596, 0.791, 8.837], [4.488, 0.795, 10.432], [0.59, 2.769, 7.808], [10.373, 3.712, 5.512], [2.695, 9.443, 10.794], [10.183, 8.895, 5.163], [6.479, 9.757, 14.334], [3.744, 3.213, 17.266], [4.868, 5.878, 12.842], [10.086, 5.021, 21.712], [6.878, 9.128, 18.241], [8.128, 4.887, 17.177], [1.167, 3.679, 18.731], [1.337, 0.886, 22.005], [6.586, 8.795, 23.102], [3.082, 3.548, 23.104], [6.586, 10.268, 21.712], [4.552, 10.542, 16.192], [10.097, 2.655, 19.354], [6.585, 2.296, 21.519], [1.15, 1.215, 19.907], [1.542, 8.679, 19.299], [4.834, 2.252, 23.477], [1.336, 2.256, 23.477], [4.975, 1.046, 19.854], [6.586, 2.408, 19.411], [10.086, 3.55, 23.104], [3.087, 10.271, 21.718], [10.218, 7.47, 19.409], [6.583, 3.547, 23.104], [2.014, 7.049, 16.336], [1.336, 7.504, 23.478], [10.089, 8.799, 23.106], [4.876, 10.148, 18.215], [3.086, 2.299, 21.518], [2.992, 5.632, 18.139], [4.836, 0.885, 22.004], [4.833, 6.133, 21.997], [8.309, 10.552, 17.928], [6.589, 7.545, 21.515], [4.867, 6.236, 19.811], [8.332, 2.252, 23.475], [1.154, 10.336, 18.331], [3.004, 0.476, 18.234], [4.913, 4.949, 17.914], [8.337, 7.502, 23.471], [1.335, 6.138, 22.001], [6.469, 7.535, 19.407], [1.332, 4.699, 23.53], [8.277, 3.614, 19.062], [6.452, 1.124, 17.807], [10.574, 6.126, 15.157], [4.834, 4.693, 23.525], [1.138, 5.12, 17.049], [1.286, 6.312, 19.923], [10.092, 2.301, 21.52], [3.086, 8.797, 23.104], [8.739, 8.337, 15.298], [6.45, 3.783, 16.879], [4.716, 8.755, 19.701], [5.066, 3.652, 19.443], [8.334, 4.694, 23.526], [10.083, 6.488, 17.62], [10.088, 10.271, 21.717], [8.362, 6.774, 19.891], [1.128, 9.759, 16.368], [6.585, 5.018, 21.712], [3.128, 7.348, 19.346], [8.32, 1.054, 19.782], [4.837, 7.5, 23.47], [3.084, 7.548, 21.517], [10.096, 7.55, 21.518], [2.117, 1.748, 15.626], [8.334, 6.133, 21.999], [9.748, 9.128, 18.256], [3.083, 5.021, 21.715], [8.336, 0.883, 22.004], [4.838, 9.942, 23.529], [8.334, 9.943, 23.53], [1.338, 9.947, 23.534], [0.129, 7.951, 15.901], [5.879, 4.647, 14.507], [9.721, 3.337, 14.087], [10.151, 1.261, 17.872], [2.072, 4.236, 15.53], [7.793, 5.449, 15.325], [7.157, 3.419, 10.384], [2.799, 10.254, 14.964], [10.293, 1.903, 15.719], [5.177, 8.356, 13.126], [3.084, 2.453, 19.277], [9.097, 6.101, 13.678], [4.423, 2.911, 14.788], [0.633, 8.711, 13.932], [8.394, 0.732, 16.048], [0.652, 2.723, 12.384], [6.212, 1.262, 15.552], [9.891, 3.843, 16.862], [4.575, 5.909, 15.955], [4.042, 8.086, 17.472], [6.654, 6.132, 17.965]]}, "notes_on_the_results": {"known_limit": "Where our DFT code holds a lanthanide's 4f shell in the core, it uses pslibrary's PAW files with an added f projector. That projector was set by agreement with VASP, so a repeat in VASP isn't wholly independent. "}, "run_times": ["melt and quench of 2 cells with the learned potential PET-MAD, 64 runs (164 atoms): 2,441 to 5,552 s each on 4 vCPUs (AMD EPYC, Intel Xeon).", "r²SCAN relaxation in our DFT code, 128 runs (164 atoms): 108 to 2,228 s each on 16 vCPUs (AMD EPYC, Intel Xeon).", "HSE06 single point in our DFT code, 4 runs (164 atoms): 458 to 1,429 s each on 16 vCPUs (AMD EPYC, Intel Xeon)."]}